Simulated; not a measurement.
{"fragment": "TiCpCl3", "formula": "TiC5H5Cl3", "covered_by": "C2H5*, 8 in the cell, or 5.8 a nm²", "abbreviations": {"Cp": "cyclopentadienyl, C5H5"}, "face": "γ-TiAl(110)", "about": "Part of a network of reactions for the thermal atomic layer deposition of TiAl on itself. The slab was cut from the crystal at rev-vdW-DF2's lattice (a = 2.808, c = 4.064 Å), and is 8.4 Å thick, with its lowest 57% of atoms held and Al outermost. Its indices are those of the usual four-atom cell, whose a is √2 times that one. In rev-vdW-DF2 it had the lowest surface energy, by only 1 to 3%, of 8 endings of 5 low-index faces that aren't polar, each in its smallest cell, at chemical potentials midway between those of the film's equilibria with its two neighbouring solids. In rev-vdW-DF2's tests of this slab with Cl, CO and an adatom, a finer k-mesh than the energies' moved an energy of adsorption by up to 0.02 eV (1.3%), a wider cell (where the site was the same) by 0.02 eV (1.4%), and more held layers by 0.09 eV (6.0%), where the percentages are of those energies' mean size. The film is taken to be this form of the crystal, though it may grow in another, or be amorphous. The clean slab has no moment in rev-vdW-DF2, but r²SCAN+rVV10 has a magnetic state that is 5 meV an atom lower, which isn't used.", "method": "Plane-wave PAW DFT in our DFT code. rev-vdW-DF2 made the structures and vibrations, from starts that learned potentials proposed, and r²SCAN+rVV10, optB88-vdW and RPBE are single points on those structures. optB88-vdW is close kin to rev-vdW-DF2, so their agreement shows little. RPBE has no dispersion, so it binds large fragments too weakly, to the slab and to each other. A star marks what is adsorbed. Energies are electronic, with no zero-point energy unless they say so. PET-MAD ran with D3 dispersion. The slab is Al48Ti36, with its lowest 48 atoms held, in a cell of 1.37 nm² by 30 Å, with a dipole correction. Its k-mesh is 2×2 shifted for structures and 3×3 for energies, which are extrapolated from a Gaussian smearing of 0.2 eV. Each energy had a search for lower electronic states. rev-vdW-DF2's also tested for a magnet, and the other methods have spin only where it found one. In a bond or a structure the slab's atoms are marked (s) and the layer's (l), and z is from the slab's highest atom under the layer alone. Atoms count as bonded within 1.22 times the sum of their covalent radii plus 0.1 Å, and hollows of different stacking aren't told apart. Wavenumbers are with the slab held still, so by the reduced mass the stretch of a bond to one of its atoms is too low, by up to about half where that atom is much the lighter. The layer is held still too, so the stretch of a heavy atom's bond to one of its light atoms can be several times too low. The layer's copies are spectators, and whatever the equation names is added to them. Every structure has that same count, which stay whole on the slab but are arranged anew, and its energy is taken against the layer alone, as its own search arranged it, which needn't be the lowest way. What is added can squeeze the spectators into the rest of a small cell, which can cost more than on a wide face at this coverage. Only a metal atom that is added, bare or in a complex, may bond to spectators, and not if one of its ligands is their like. Any other bond to one counts as another species, and so as another step. Whether such a layer would form, or last at a process's temperature, isn't tested here.", "the_layer_alone_in_rev-vdW-DF2": {"copies_by_their_bonds": {"C to 1 Al": 6, "C to 1 Al and 2 Ti; H to 1 Ti (×2)": 2}, "it_rebuilds_the_face": "It moves atoms of the slab by up to about 1.4 Å."}, "known_errors": ["Against 9 binding energies of H, O and small molecules on Ru, Rh and Ir, derived from measurements, the mean absolute error was 0.33 eV (29% of the mean size) in rev-vdW-DF2, 0.49 (43%) in r²SCAN+rVV10, 0.33 (29%) in optB88-vdW and 0.29 (25%) in RPBE. In rev-vdW-DF2, all of them were too strong. RPBE's error is mostly that of NH₃ and two alkanes, which it binds too weakly or not at all. In rev-vdW-DF2, 7 differences between them of over 0.2 eV (0.61 on average) were 25% off, and 100% had the right sign. So rev-vdW-DF2 missed our pass mark (0.2 eV and 25%, with differences under 50% off and 85% right in sign). Trends between faces are barely tested. No measured case had a halogen, a precursor or a large ligand, or was on Mo or a compound.", "In all 26 whole reactions that were checked against tabulated enthalpies (of metal halides, carbonyls and RuO₄), all four methods put the way from the gaseous precursor to the film too far uphill, by a mean 1.6 to 1.9 eV a molecule (47% to 57% of the mean size). Their spread doesn't show this error, and how it's shared among the steps is unknown.", "That check is of clean faces. Among spectators only two values were checked, water's binding among O on Ru and CO's barrier to burning among O on Rh (with 0.44 of a layer, against the measured 0.5), and the mean absolute error was 0.18 eV (20% of the mean size) in rev-vdW-DF2, 0.33 (37%) in r²SCAN+rVV10, 0.18 (21%) in optB88-vdW and 0.27 (30%) in RPBE. These are too few for a pass.", "A lower arrangement may exist. A fragment that is no step's reactant has seldom had such a start.", "Of 161 random states and tops on covered faces, a search twice as long from another seed found one lower by over 0.1 eV for 29 (18%), by 1.12 eV at most, and only a higher one for 25. It found one for 1 of the 2 that had none.", "In 14 random cases with no spin in the narrower cells, VASP's r²SCAN+rVV10 gave the saddles' heights over their two ends within 0.008 eV of this program's on average (1.0% of their mean size), and 0.04 eV at worst."], "search": "The learned potential PET-MAD relaxed 112 starts, and then 64 changes to the lowest. The starts brought the free molecule down onto the layer or into a hole in it, or took its poses from the clean face, so a lower form may lie behind a barrier. Some were set aside, as one of the slab's atoms left its site (17 starts); two spectators came within bonding distance (1 start). Another learned potential relaxed the lowest again. DFT relaxed 5 of the proposed structures.", "reaction": "TiCpCl3(g) → TiCpCl3*", "its_energy_eV": {"covered": {"rev-vdW-DF2": -0.58, "r²SCAN+rVV10": -0.61, "optB88-vdW": -0.78, "RPBE": 0.3, "range": "1.08 eV, 190% of their mean size (0.20 eV without RPBE)", "signs": "differ, but only by RPBE's"}, "clean": {"rev-vdW-DF2": -0.93, "optB88-vdW": -1.08, "RPBE": -0.22}}, "rise_from_the_clean_face_eV": {"rev-vdW-DF2": 0.35, "optB88-vdW": 0.29, "RPBE": 0.52, "range": "0.23 eV, 59% of their mean size (0.06 eV without RPBE)", "signs": "agree"}, "in_rev-vdW-DF2": {"bonded": "it lies clear of the slab", "bonded_on_the_clean_face": "Cl to 1 Al (×2)", "bonds_to_the_slab_Å": "none, and the nearest contact is 4.52 Å", "own_bonds_Å": {"Ti1–C2": 2.37, "Ti1–C4": 2.37, "C2–C4": 1.42, "Ti1–C6": 2.36, "C4–C6": 1.42, "Ti1–C8": 2.37, "C6–C8": 1.42, "Ti1–C10": 2.37, "C2–C10": 1.42, "C8–C10": 1.42, "Ti1–Cl12": 2.24, "Ti1–Cl13": 2.23, "Ti1–Cl14": 2.24}, "bader_charge_e": -0.05, "bader_charges_e": {"Ti1": 1.84, "C2": -0.13, "C4": -0.12, "C6": -0.14, "C8": -0.12, "C10": -0.13, "Cl12": -0.54, "Cl13": -0.54, "Cl14": -0.54}, "work_function_eV": {"the_layer_alone": 4.12, "with_it": 4.29}, "wavenumbers_cm-1": "25 28 32 33 35 44 58 118 119 148 153 157 262 287 315 418 423 438 592 593 808 818 829 831 834 908 911 1015 1017 1061 1064 1131 1256 1363 1364 1431 1435 3135 3140 3148 3158 3169", "to_the_nearest_spectators_Å": ["H3–H(l) 2.23", "H5–H(l) 2.43", "H5–H(l) 2.46"], "structure_Å": "Ti1 0.00 0.00 5.67; C2 1.03 -1.86 4.63; H3 1.70 -1.69 3.79; C4 -0.37 -2.06 4.56; H5 -0.97 -2.07 3.66; C6 -0.86 -2.19 5.89; H7 -1.90 -2.30 6.17; C8 0.24 -2.08 6.78; H9 0.19 -2.11 7.86; C10 1.41 -1.87 6.00; H11 2.41 -1.70 6.39; Cl12 1.73 1.22 4.95; Cl13 -0.42 0.80 7.71; Cl14 -1.71 0.75 4.45; H(l) 3.00 -1.43 2.00; H(l) 0.01 -3.53 1.98; H(l) -3.37 -1.75 3.22"}, "notes": ["TiCpCl3* is bound differently on the clean face (Cl to 1 Al (×2)), so the two faces' values are of unlike states."], "doubts": ["Some of these results are doubtful; see the notes after them."], "notes_on_the_results": {"doubts": ["TiCpCl3*, with the layer, moves an atom of the slab by about 1.44 Å, so it doesn't simply lie on the face as that was cut.", "TiCpCl3* on the clean face has a moment, but r²SCAN+rVV10 would make the whole slab a magnet. So that method ran without spin, and its energy includes rev-vdW-DF2's change with spin, of -0.10 eV.", "TiCpCl3* on the clean face has a moment in RPBE that differs from rev-vdW-DF2's by over 2 μB, so that energy may include the slab's own magnetism."]}, "run_times": ["a search for a fragment's layers with the learned potential PET-MAD (182 atoms): 8,131 s on 16 vCPUs (AMD EPYC).", "anneals by molecular dynamics, and relaxations with a learned potential, and not DFT (140 atoms): 118 s on one shared H100.", "relaxations with a learned potential, and not DFT, 2 runs (140 to 154 atoms): 2 to 3 s each on one shared H100.", "rev-vdW-DF2 relaxation of a slab in our DFT code, 9 runs (140 to 154 atoms): 117 to 1,940 s each on 16 vCPUs (AMD EPYC, Intel Xeon).", "rev-vdW-DF2 single point on a slab in our DFT code, with a search for lower electronic states, 4 runs (140 to 154 atoms): 36 to 597 s each on 16 vCPUs (AMD EPYC, Intel Xeon).", "a search for a fragment's poses with the learned potential PET-MAD (98 atoms): 738 s on 16 vCPUs (AMD EPYC).", "a search for a fragment's poses among spectators with the learned potential PET-MAD (154 atoms): 1,648 s on 16 vCPUs (Intel Xeon).", "r²SCAN+rVV10 single point on a slab in our DFT code, with a search for lower electronic states, 2 runs (140 to 154 atoms): 422 to 547 s each on 16 vCPUs (Intel Xeon).", "optB88-vdW single point on a slab in our DFT code, with a search for lower electronic states, 2 runs (140 to 154 atoms): 136 to 178 s each on 16 vCPUs (Intel Xeon).", "RPBE single point on a slab in our DFT code, with a search for lower electronic states, 2 runs (140 to 154 atoms): 67 to 92 s each on 16 vCPUs (AMD EPYC).", "rev-vdW-DF2 force constants of an adsorbate by finite differences in our DFT code, 3 runs (154 atoms): 483 to 631 s each on 16 vCPUs (AMD EPYC)."]}